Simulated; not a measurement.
{"formula": "Mg2SnGeN4", "space_group": "Pmn2_1", "property": "point defect", "of": {"defect": "Mg vacancy"}, "method": {"name": "HSE06 supercell at one k-point, with the atoms held where r²SCAN left them after a search in PBEsol, and corrected for its size", "program": "VASP 6.6.1, with our DFT code for the band gap and the permittivities, and pydefect 0.10.1 for the correction", "known_error": "This sort of defect wasn't checked systematically, but donors' levels deeper than 0.1 eV were 0.3 eV from measured ones on average, and anion vacancies' 0.5 eV; it binds localised holes less deeply than our study in r²SCAN, by up to 2 eV in the widest gaps."}, "notes": ["Charges from +4 to −2 were calculated, in a supercell of 64 atoms whose images lie 10.3 Å apart. There, at one mean-value k-point, away from Γ, VASP relaxed 49 defect structures with PBEsol, and then, with r²SCAN, the best at each charge that the defect held. A relaxation stops, often at its first step in the second functional, once it is predicted to gain under 4 meV more in the first or 8 meV in the second, and that gain is counted. One that runs out of steps may have up to 50 meV left. The size correction (after Kumagai and Oba) uses a static permittivity of 7.9 to 9.9 by axis.", "The remaining notes are on the crystal's structure and ground state.", "The gap in r²SCAN is typically 20 to 30% too narrow, by our tests."], "caution": "Some of these results are doubtful; see the notes after them.", "values": {"host_band_gap_eV": 2.73, "stable_charges": null, "transition_levels": [{"charges": "+4/+3", "above_valence_band_eV": 0.08, "below_conduction_band_eV": 2.66}, {"charges": "+3/+2", "above_valence_band_eV": null, "below_conduction_band_eV": null}, {"charges": "+2/+1", "above_valence_band_eV": null, "below_conduction_band_eV": null}, {"charges": "+1/-1", "above_valence_band_eV": null, "below_conduction_band_eV": null}, {"charges": "-1/-2", "above_valence_band_eV": null, "below_conduction_band_eV": null}]}, "structure": {"cell": {"a": 6.532, "b": 5.856, "c": 5.329}, "sites": [["Mg", "4b", 0.249, 0.1658, 0], ["Sn", "2a", 0, 0.3462, 0.4962], ["Ge", "2a", 0, 0.6665, 0.9935], ["N", "2a", 0, 0.364, 0.1066], ["N", "2a", 0, 0.6693, 0.6445], ["N", "4b", 0.2337, 0.824, 0.1063]], "relaxed_in": "r²SCAN", "starting_structure": "a calculated one from the Alexandria database"}, "ground_state": {"method": "r²SCAN", "program": "our DFT code", "energy_above_hull_meV_per_atom": 19, "magnetic_order": "none"}, "notes_on_the_results": {"notes": ["VASP then ran HSE06 on eight of the defect's structures and on the perfect cell, with the atoms held. Those are the states that were stable in r²SCAN or might become so, and the hybrid hasn't tested any other charge. The valence-band top is the perfect cell's highest level, moved by r²SCAN's step from its k-point to the true top, and the gap of 2.7 eV is HSE06's by our DFT code. These values leave out spin–orbit coupling, which hardly changes the ground state's gap.", "The study in r²SCAN has these doubts. A separate search, for the crystal's neutral vacancies, which our DFT code relaxed from a learned potential's guesses, found this defect lower, with a formation energy at the valence-band top of 5.64 eV at a charge of 0. So which charges are stable isn't settled, nor is any level or energy that this undercuts. By this method a hole also traps itself in the perfect crystal, by perhaps 0.19 eV, so no more than the rest of its depth binds it to the defect. The hybrid ran only on its structures, so a level beside a charge of +2, 0 and −1 isn't settled here either.", "As the Fermi level rises through the gap, the defect's charge seems to go from +4 to +3, then +2, then +1, then −1, then −2. (+4/+3) lies 0.08 eV above the valence-band top and 2.66 eV below the conduction-band bottom. (+3/+2) isn't settled, and came out 0.60 eV above the valence-band top and 2.13 eV below the conduction-band bottom. (+2/+1) isn't settled, and came out 0.92 eV above the valence-band top and 1.81 eV below the conduction-band bottom. (+1/−1) isn't settled, and came out 1.00 eV above the valence-band top and 1.73 eV below the conduction-band bottom. It takes more than one electron at once (negative U), and there the charge 0 lies 0.61 eV higher. (−1/−2) isn't settled, and came out 1.81 eV above the valence-band top and 0.92 eV below the conduction-band bottom.", "Counting from the valence-band top, the study from r²SCAN's energies, in the same gap, has (+4/+3) at 0.14 eV; (+3/+2) at 0.41 eV; (+2/−1) unsettled at 0.94 eV; (−1/−2) at 1.94 eV. That study's energy at a charge of −1 isn't plain r²SCAN's, whose self-interaction tends to spread a carrier. The trapped hole's energy is taken from its orbital, as calculated in the same structure without that carrier. Not all of that study's levels are settled.", "At a charge of −2, its 4 nearest N (at first 2.05 to 2.10 Å away) move about 0.15 Å outwards. At a charge of −1, with one unpaired electron and 70% of the atoms' spin on one N, its 4 nearest N (at first 2.05 to 2.10 Å away) move about 0.15 Å outwards. At a charge of +1, with one unpaired electron and 84% of the atoms' spin on two N, one N atom nearby moves 1.1 Å, and then has 1 N at 1.37 Å, while one other N atom moves 1.0 Å. At a charge of +2, one N atom nearby moves 2.3 Å, into the empty site, and then has 2 N at 1.38 Å. At a charge of +3, with one unpaired electron and 51% of the atoms' spin on one N, one N atom nearby moves 2.7 Å, into the empty site, and then has 3 N at 1.44 Å.", "At a charge of +2, HSE06 leaves a force of 1.5 eV/Å, net of any in the perfect cell, on an atom, so that state might gain up to some tenths of an eV by relaxing. With self-interaction taken out, the study in r²SCAN traps a hole 1.94 eV from the valence-band top, at a charge of −1. Methods can differ by half an eV or more on such a carrier, even on one structure.", "At a charge of 0 or above, the vacancy's holes can bond the anions around it in many ways. So further starting structures brought those anions together, or moved one towards the empty site. The most promising new structures, if any, were also relaxed in r²SCAN, and count where it finds them clearly lower. A still lower one isn't ruled out. That near the valence-band top, and at so high a charge, (+4/+3) may not lie in the gap at all, given the error of the correction for the cell's size.", "At a charge of +3 it has in effect become N on Mg's site beside a vacancy of N. No barrier to that change was calculated, so a plain vacancy may persist, with other levels. Only the nearest neighbours are listed, so longer bonds may be left out.", "In the study in r²SCAN, the last hole at a charge of +4 is bound hardly more deeply, if at all, than one that traps itself in the perfect crystal, which gains perhaps 0.19 eV with its self-interaction avoided. So it may belong or pass to the host, and that charge may not be stable. HSE06 often makes so wide a gap too narrow, by a few tenths of an eV or, in the widest, by over 2 eV, so levels may lie further from one edge or both than is given, and one just inside the true gap may be missed."]}, "run_times": {"this_property": ["Our DFT code, r²SCAN single point (16 atoms, 48 k-points): 11 s on 4 vCPUs (AMD EPYC).", "Our DFT code, HSE06 single point with band energies (16 atoms, 54 k-points, bands at 2 k-points): 1.7 min on 16 vCPUs (AMD EPYC).", "Our DFT code, r²SCAN single point with band energies (16 atoms, 108 k-points, bands at 4 k-points): 14 s on 4 vCPUs (AMD EPYC).", "Our DFT code, r²SCAN DFPT Γ-point phonons, permittivity and Born charges with their ground state (16 atoms, 72 k-points, further k-points of its own for the field's response): 74 s on 16 vCPUs (AMD EPYC).", "pydefect, finite-size charge corrections, 58 runs: 2 to 4 s each on 4 vCPUs (Intel Xeon), summing to 2.3 min.", "Its runs, timed or not, include those on the perfect crystal, and the semilocal search for the defect's structures."]}}